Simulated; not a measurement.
{"formula": "ZrF4", "space_group": "P2_1/c", "property": "point defect", "of": {"defect": "interstitial Li"}, "method": {"name": "DD-RSH-CAM supercell at one k-point, with the atoms held where r²SCAN left them after a search in PBEsol, and corrected for its size", "program": "VASP 6.6.1, with our DFT code for the band gap and the permittivities, and pydefect 0.10.1 for the correction", "known_error": "This sort of defect wasn't checked systematically, but donors' levels deeper than 0.1 eV were 0.4 eV from measured ones on average, and anion vacancies' 0.2 eV."}, "notes": ["Charges from +1 to −1 were calculated, in a supercell of 80 atoms whose images lie 10.1 Å apart. There, at one mean-value k-point, away from Γ, VASP relaxed eight defect structures with PBEsol, and then, with r²SCAN, the best at each charge that the defect held. A relaxation stops, often at its first step in the second functional, once it is predicted to gain under 4 meV more in the first or 8 meV in the second, and that gain is counted. One that runs out of steps may have up to 50 meV left. The size correction (after Kumagai and Oba) uses a static permittivity of 8.7 to 12.4 by axis.", "Only its likeliest places were calculated, so a lower one may have been missed. Only the nearest neighbours are listed, so longer bonds may be left out.", "The remaining notes are on the crystal's structure and ground state.", "The measured crystal that matches it was made under high pressure, and may be only metastable at normal pressure.", "The gap of a halide in r²SCAN is typically 25 to 35% too narrow, by our tests."], "values": {"host_band_gap_eV": 11.18, "stable_charges": [1, 0], "further_charges_may_be_stable": true, "transition_levels": [{"charges": "+1/0", "above_valence_band_eV": 9.65, "below_conduction_band_eV": 1.54}]}, "structure": {"cell": {"a": 5.589, "b": 5.602, "c": 7.98, "beta": 105.91}, "sites": [["Zr", "4e", 0.2117, 0.1666, 0.1698], ["F", "4e", 0.0053, 0.0399, 0.7086], ["F", "4e", 0.1414, 0.6578, 0.5213], ["F", "4e", 0.3131, 0.2405, 0.4522], ["F", "4e", 0.4827, 0.0423, 0.7348]], "relaxed_in": "r²SCAN", "starting_structure": "a measured one from the Crystallography Open Database"}, "ground_state": {"method": "r²SCAN", "program": "our DFT code", "energy_above_hull_meV_per_atom": 0, "magnetic_order": "none"}, "notes_on_the_results": {"notes": ["VASP then ran DD-RSH-CAM on two of the defect's structures and on the perfect cell, with the atoms held. Those are the states that were stable in r²SCAN or might become so, and the hybrid hasn't tested any other charge. The valence-band top is the perfect cell's highest level, moved by r²SCAN's step from its k-point to the true top, and the gap of 11.2 eV is DD-RSH-CAM's by our DFT code. DD-RSH-CAM's share of exact exchange falls from 100% at short range to 37% at long range, which is the inverse of the crystal's electronic permittivity, and is half way between at 0.3 Å. Where a band edge is made of d levels whose shell isn't full, DD-RSH-CAM's gap can be far too wide: by 1 to 3 eV in the monoxides from MnO to NiO (Liu et al., 2020, J. Phys.: Condens. Matter 32, 015502). In our tests it is 0.7 eV too wide in TiO₂, whose shell is empty, and in LiCoO₂, whose cobalt has no moment, it is 6.5 eV where HSE06 gives 4.2.", "As the Fermi level rises through the gap, the defect's charge goes from +1 to 0. (+1/0) lies 9.65 eV above the valence-band top and 1.54 eV below the conduction-band bottom. No negative state was found to be stable in the gap (but no starting structure put a second electron into the first one's distortion).", "Counting from the valence-band top, the study from r²SCAN's energies, in HSE06's gap of 7.8 eV, has (+1/0) at 6.52 eV. That puts (+1/0) 1.32 eV below HSE06's conduction-band bottom. That study's energy at a charge of 0 isn't plain r²SCAN's, whose self-interaction tends to spread a carrier. The trapped electron's energy is taken from its orbital, as calculated in the same structure without that carrier.", "At a charge of +1, it has 6 F at 1.85 to 2.25 Å. At a charge of 0, with one unpaired electron and 94% of the atoms' spin on one Zr, it has 6 F at 1.87 to 2.25 Å.", "With self-interaction taken out, the study in r²SCAN traps an electron 1.32 eV from the conduction-band bottom, at a charge of 0. Methods can differ by half an eV or more on such a carrier, even on one structure."]}, "run_times": {"this_property": ["Our DFT code, r²SCAN DFPT permittivity and Born charges with their ground state (20 atoms, 40 k-points, further k-points of its own for the field's response): 12 s on 16 vCPUs (AMD EPYC).", "Our DFT code, RPA@r²SCAN dielectric matrix at one q-point with its ground state (20 atoms, 2 k-points, 1,002 empty bands, 150 eV screening cutoff): 19 s on 16 vCPUs (AMD EPYC).", "Our DFT code, DD-RSH-CAM single point (20 atoms, 24 k-points): 44 s on 16 vCPUs (AMD EPYC).", "Our DFT code, DD-RSH-CAM's screened stand-in single point with band energies (20 atoms, 24 k-points, bands at 4 k-points): 97 s on 16 vCPUs (AMD EPYC).", "Our DFT code, r²SCAN single point (20 atoms, 40 k-points): 8 s on 4 vCPUs (AMD EPYC).", "Our DFT code, HSE06 single point with band energies (20 atoms, 24 k-points, bands at 4 k-points): 82 s on 16 vCPUs (AMD EPYC).", "Our DFT code, r²SCAN single point with band energies (20 atoms, 90 k-points, bands at 4 k-points): 16 s on 4 vCPUs (AMD EPYC).", "Our DFT code, r²SCAN DFPT Γ-point phonons, permittivity and Born charges with their ground state (20 atoms, 40 k-points, further k-points of its own for the field's response): 41 s on 16 vCPUs (AMD EPYC).", "pydefect, finite-size charge corrections, 17 runs: 2 to 3 s each on 4 vCPUs (AMD EPYC), summing to 42 s.", "Its runs, timed or not, include those on the perfect crystal, and the semilocal search for the defect's structures."]}}